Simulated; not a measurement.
{"formula": "KAtBr2", "space_group": "R-3m", "property": "spin–orbit splittings at the band edges", "method": {"name": "r²SCAN with spin–orbit coupling", "program": "dft", "known_error": "In our tests on 11 semiconductors with no atom heavier than tellurium, r²SCAN's split-off energies were typically 5% under the measured ones (in Carrier and Wei, arXiv:cond-mat/0403409), while its gaps are usually too narrow, and its spin splittings have had only one test against measurement (Sakano et al., arXiv:1205.3005)."}, "notes": ["The bands, and so the gap, were made self-consistent with spin–orbit coupling, with no atom moved.", "The crystal has an inversion, which with time reversal keeps every level twofold, so no band's spins are split.", "Coordinates of k are in the reciprocal axes of the conventional cell.", "The remaining notes are on the crystal's structure and ground state.", "Nearly all the compounds of At from which the hull is built are copies of like elements' compounds, so a missing competing phase is likelier than usual.", "Spin–orbit coupling, left out unless a result names it, is strong in At. In our r²SCAN tests it raised four astatides' formation energies by 0.2 eV per At atom, lowered KAtF₄'s by as much, and narrowed the astatides' gaps by up to 0.9 eV.", "The gap of a halide in r²SCAN+rVV10 is typically 25 to 35% too narrow, by our tests.", "With spin–orbit coupling a gap in r²SCAN+rVV10 is usually too narrow, so it needn't be nearer the real one than the gap without."], "values": {"r²SCAN_gap_without_the_coupling_eV": 1.76, "r²SCAN_gap_with_the_coupling_eV": 1.35, "valence_top_at": "Γ", "conduction_bottom_at": "zone-boundary point k = (0, 0, 1.5)", "valence_spin_splitting_meV": 0, "valence_spin_splitting_coefficient_α_eV_Å": 0, "conduction_spin_splitting_meV": 0, "conduction_spin_splitting_coefficient_α_eV_Å": 0}, "structure": {"cell": {"a": 5.005, "c": 25.612}, "sites": [["K", "3a", 0, 0, 0], ["At", "3b", 0, 0, 0.5], ["Br", "6c", 0, 0, 0.3911]], "relaxed_in": "r²SCAN+rVV10", "starting_structure": "a guess, made by putting other elements into another crystal's structure, with its cell estimated from like compounds, by learned potentials and a fit to DFT's volumes"}, "ground_state": {"method": "r²SCAN+rVV10", "program": "dft", "energy_above_hull_meV_per_atom": 58, "magnetic_order": "none"}, "notes_on_the_results": {"notes": ["Without the coupling, neither edge is a threefold level that lies clear of the other bands, so no split-off energy is given."]}, "run_times": {"this_property": ["r²SCAN single point, 2 runs (4 atoms): 5 s (50 k-points) and 8 s (242 k-points) on 4 vCPUs (Intel Xeon).", "r²SCAN single point with band energies, 2 runs (4 atoms, 50 k-points): 5 s (bands at 6 k-points) and 6 s (bands at 35 k-points) on 4 vCPUs (Intel Xeon).", "r²SCAN+SOC single point with band energies (4 atoms, 50 k-points, with a search for the band edges over many further k-points): 21 s on 16 vCPUs (Intel Xeon).", "Together these used 7.2 vCPU-minutes."]}}